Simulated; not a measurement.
{"formula": "PdAuF5", "space_group": "P-1", "property": "effective masses", "method": {"name": "r²SCAN without spin–orbit coupling or phonons, as the bare bands' conductivity masses, averaged over each edge's carriers at 300 K", "program": "The DFT code and BoltzTraP2 26.3.1", "known_error": "We have no test on magnets or on bands as narrow as its electrons', whose masses depend strongly on the functional, and whose real carriers often hop as small polarons."}, "notes": ["A carrier's mass is the harmonic mean over directions.", "The distance to the next band is the least at one k-point, among the states within 0.1 eV of the edge.", "Spin–orbit coupling on its heavy atoms can change the masses markedly.", "The moments are held in their order, which a real crystal may have lost at 300 K. Another order, even of nearly the same energy, can halve or double a heavy mass.", "Values are capped at 50 mₑ. A heavier mass is only rough, and the interpolation's noise can make it far too light.", "The remaining notes are on the crystal's structure and ground state.", "r²SCAN can choose the wrong magnetic order, or give one to a crystal that really has none."], "caution": "Some of these results are doubtful; see the notes after them.", "structure": {"cell": {"a": 4.147, "b": 5.016, "c": 5.571, "alpha": 91.38, "beta": 101.3, "gamma": 110.84}, "sites": [["Pd", "1a", 0, 0, 0], ["Au", "1g", 0, 0.5, 0.5], ["F", "1d", 0.5, 0, 0], ["F", "2i", 0.1455, 0.3907, 0.8242], ["F", "2i", 0.2005, 0.249, 0.3603]], "relaxed_in": "r²SCAN", "starting_structure": "a calculated one, made by putting other elements into a structure from the Materials Project or the Crystallography Open Database and relaxing it with the learned potential PET-OMat"}, "values": {"electron_mass_mₑ": 4.2, "electron_masses_by_direction_mₑ": {"at 2° from [01−1]": 2.3, "at 8° from [011]": 4.0, "normal to the bc plane": "over 50"}, "electron_density_of_states_mass_mₑ": 5.2, "effective_density_of_conduction_states_at_300_K_per_cm3": 3e+20, "distance_to_the_next_conduction_band_of_its_spin_eV": 0.57, "hole_mass_mₑ": 0.86, "hole_masses_by_direction_mₑ": {"at 3° from a": 0.34, "at 13° from [01−1]": 2.3, "at 9° from [111]": 10}, "hole_density_of_states_mass_mₑ": 2.4, "effective_density_of_valence_states_at_300_K_per_cm3": 9.5e+19, "distance_to_the_next_valence_band_of_its_spin_eV": 0.56}, "ground_state": {"method": "r²SCAN", "program": "dft", "energy_above_hull_meV_per_atom": 27, "magnetic_order": "antiferromagnetic"}, "notes_on_the_results": {"notes": ["Electrons: 2.26 mₑ at 2° from [01−1], 3.95 at 8° from [011] and 62 normal to the bc plane, with a harmonic mean of 4.22. Their density-of-states mass, with all bands and valleys, is 5.25 mₑ. At the edge's own wavevector, the next band of its spin lies 0.93 eV higher. Among the states within 0.1 eV of the edge, that vertical distance falls to about 0.57 eV.", "The gap of these bands, 0.56 eV, is well under HSE06's, 1.89, so their edges may be other states than the real ones, or have other shapes.", "The magnetic cell is twice as large as the crystal's primitive cell. That folds the bands, so the next band can be the same one, brought from another wavevector.", "The remaining notes are on the crystal's structure and ground state.", "Without a U, the gap in r²SCAN of a compound with moments on an open d shell can be several times too narrow."]}, "run_times": {"this_property": ["r²SCAN single point with band energies, 5 runs (14 atoms, 192 k-points, spin-polarised): from 18 s (bands at 141 k-points) to 31 s (bands at 320 k-points) on 16 vCPUs (AMD EPYC), summing to 2.1 min.", "BoltzTraP2, band interpolation and Boltzmann transport (14 atoms, 6 bands, 672 irreducible k-points): 10 s on 4 vCPUs (AMD EPYC).", "Together these used 35 vCPU-minutes."]}}